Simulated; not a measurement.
{"formula": "CsNaHfSe3", "space_group": "Cmcm", "property": "electric field gradients and quadrupole couplings", "method": {"name": "r²SCAN+rVV10", "program": "dft", "known_error": "In our tests on 74 crystals, 83 quadrupole couplings of various elements lay typically 10% from the measured ones, and within 25% four times in five, though small ones can be far off."}, "notes": ["The gradients are for atoms at rest. Vzz is the tensor's principal value of largest size. A coupling is the size of eQVzz/h, for the isotope's tabulated quadrupole moment Q (Stone, IAEA, INDC(NDS)-0833, 2021). A site's number counts its element's sites in the structure's order.", "Spin–orbit coupling is left out, which can move the gradients at and beside Hf. In our tests it moved some heavy elements' by next to nothing, and Bi's in Bi₂Se₃ by over half.", "The remaining notes are on the crystal's structure and ground state.", "The gap in r²SCAN+rVV10 is typically 20 to 30% too narrow, by our tests."], "structure": {"cell": {"a": 7.585, "b": 13.81, "c": 7.281}, "sites": [["Cs", "4c", 0, 0.24, 0.25], ["Na", "4c", 0, 0.9299, 0.25], ["Hf", "4c", 0, 0.5523, 0.25], ["Se", "4c", 0, 0.7288, 0.25], ["Se", "8e", 0.2666, 0, 0]], "relaxed_in": "r²SCAN+rVV10", "starting_structure": "a calculated one from the Alexandria database"}, "values": {"sites": {"Cs": {"Vzz_1e21_V_per_m2": 8.46, "asymmetry": 0.26, "isotope": "133Cs", "quadrupole_coupling_size_MHz": 0.702, "highest_NQR_line_MHz": 0.149}, "Na": {"Vzz_1e21_V_per_m2": 0.2, "asymmetry": 0.63, "Vzz_axis": "along b (towards a neighbouring Se)", "isotope": "23Na", "quadrupole_coupling_size_MHz": 0.506, "highest_NQR_line_MHz": 0.269}, "Hf": {"Vzz_1e21_V_per_m2": 9.13, "asymmetry": 0.34, "isotope": "177Hf", "quadrupole_coupling_size_MHz": 744, "highest_NQR_line_MHz": 157}, "Se1": {"Vzz_1e21_V_per_m2": 1.03, "asymmetry": 0.11}, "Se2": {"Vzz_1e21_V_per_m2": 2.48, "asymmetry": 0.62}}}, "ground_state": {"method": "r²SCAN+rVV10", "program": "dft", "energy_above_hull_meV_per_atom": 43, "magnetic_order": "none"}, "run_times": {"this_property": ["r²SCAN+rVV10 single point with electric field gradients (12 atoms, 5×5×5 k-mesh): 50 s on 4 vCPUs (Intel Xeon)."]}}